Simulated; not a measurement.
{"formula": "Li2MnScSe4", "space_group": "P2/m", "property": "magnetic ground state among collinear orders", "method": {"name": "r²SCAN", "program": "dft", "known_error": "On metals of V to Ni other than oxides and halides in our tests, it told rightly whether a magnet has a net moment or is an antiferromagnet in 82 of 96, made strong magnets' net moments 14% too large on average, and gave moments to 13 of 22 that have no magnetic order. Its competing phases and elements may have used any of our builds. Put on one zero, their energies agreed within 0.13 meV per atom in nine of ten, but about one magnetic run in fifty ended in another state."}, "notes": ["The moments are spins alone, and a site's is that within a sphere whose radius is about 0.4 of its atom's shortest bond.", "A label such as Se1 counts that element's sites, in the structure's order.", "The polarisation is averaged over about 0.1 eV.", "Without a U, r²SCAN can turn an insulating sulfide or selenide with moments into a metal, as r²SCAN did GaV₄S₈ in our tests, though most such metals had no gap in HSE06 either.", "r²SCAN can give a metal moments that are too large, or that the real one lacks, and can choose the wrong order."], "caution": "Some of these results are doubtful; see the notes after them.", "structure": {"cell": {"a": 6.535, "b": 3.809, "c": 6.723, "beta": 108.69}, "sites": [["Li", "1a", 0, 0, 0], ["Li", "1e", 0.5, 0.5, 0], ["Mn", "1f", 0, 0.5, 0.5], ["Sc", "1g", 0.5, 0, 0.5], ["Se", "2m", 0.2396, 0, 0.7376], ["Se", "2n", 0.2438, 0.5, 0.2629]], "relaxed_in": "r²SCAN", "starting_structure": "a calculated one from the Alexandria database"}, "values": {"magnetic_order": "ferromagnetic", "kind_of_order_is_decided_in_this_method": true, "net_moment_μB_per_formula_unit": 4.0, "magnetisation_T": 0.29, "site_moments_μB": {"Mn": 3.99, "Se1": -0.06, "Se2": -0.04}, "spin_polarisation_at_fermi_level_percent": 100, "whole_band_gap_of_the_insulating_spin_eV": 1.48, "list_of_orders": [{"order": "parallel spins", "energy_meV_per_magnetic_atom": 0}, {"order": "spins opposed in none of the Mn–Mn pairs at 3.81 Å, none at 6.54 Å and half at 6.72 Å", "energy_meV_per_magnetic_atom": 17.2}, {"order": "spins opposed in none of the Mn–Mn pairs at 3.81 Å, none at 6.54 Å and all at 6.72 Å", "energy_meV_per_magnetic_atom": 32}, {"order": "spins opposed in all of the Mn–Mn pairs at 3.81 Å, all at 6.54 Å and all at 6.72 Å", "energy_meV_per_magnetic_atom": 36}]}, "ground_state": {"method": "r²SCAN", "program": "dft", "energy_above_hull_meV_per_atom": 22}, "notes_on_the_results": {"notes": ["By their coarse meshes of k-points, the list's energies can be several meV off.", "This is the lowest state found from nine collinear starts. The list's distances and energies, per Mn, are from rougher runs with fewer k-points, on the structure relaxed from parallel spins. With the two compared states relaxed and with the full k-points, the best other state of short period (spins opposed in none of the pairs at 3.81 Å, none at 6.54 Å and all at 6.72 Å) lies 35 meV per Mn higher. An order that turns over less often, as with two layers up and two down, or unevenly, as with one spin in four, lies closer to parallel spins, at +18.9 meV per Mn with the full k-points, but isn't counted as the best other state. The list leaves out further states, from +52 up.", "It is a half-metal, with its gap in the minority spin."]}}